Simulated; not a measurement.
{"formula": "SrZn(OH)4·H2O", "space_group": "P-1", "property": "phonon spectrum", "method": {"name": "harmonic phonons by finite displacements in r²SCAN", "program": "The DFT code for the forces and phonopy 4.13 for the interpolation, with our own scripts for the force constants and sums", "known_error": "In our tests of r²SCAN on insulators without moments, the highest optical frequency at Γ, without any longitudinal shift, was typically 1.3% from the measured one (91 crystals) and the entropy at 298 K 1.2% (62), with nine in ten within about 6 and 4%, but one soft polar mode was 30% too low."}, "notes": ["The force constants are from frozen waves at 8 distinct wavevectors, on a superlattice that is at least 12 Å across.", "The LO–TO splitting is from Born charges and ε∞ found by perturbation theory with r²SCAN.", "The optical frequencies at Γ are without the shift of the longitudinal modes.", "The sums over the modes are given whether or not the crystal survives to each temperature, and leave out anharmonicity and thermal expansion.", "An instability between the calculated wavevectors could be missed, as could a weak one to a uniform strain.", "The Debye temperature is that of a Debye spectrum with the same mean frequency, and can lie far from the usual one, which rests on the sound waves.", "The dispersion's lines are in the reciprocal axes of the conventional cell, and run from Γ up to the wave that doubles the primitive cell. A point with * is interpolated, which is least sure for the lowest branches, and can make a real mode imaginary. At ζ = 0 the longitudinal modes have their shift for that direction.", "Wavevectors q are in the reciprocal axes of the conventional cell.", "The remaining notes are on the crystal's structure and ground state.", "The gap in r²SCAN is typically 20 to 30% too narrow, by our tests."], "structure": {"cell": {"a": 6.166, "b": 6.324, "c": 7.764, "alpha": 74.98, "beta": 65.69, "gamma": 71.86}, "sites": [["Sr", "2i", 0.058, 0.4071, 0.2523], ["Zn", "2i", 0.4049, 0.7608, 0.23], ["O", "2i", 0.1771, 0.7861, 0.106], ["O", "2i", 0.1829, 0.8961, 0.7098], ["O", "2i", 0.247, 0.3256, 0.9091], ["O", "2i", 0.2805, 0.5144, 0.4307], ["O", "2i", 0.3341, 0.0324, 0.3393], ["H", "2i", 0.0511, 0.017, 0.7782], ["H", "2i", 0.1813, 0.1985, 0.9255], ["H", "2i", 0.236, 0.8129, 0.9682], ["H", "2i", 0.234, 0.9575, 0.5692], ["H", "2i", 0.4194, 0.3987, 0.4448], ["H", "2i", 0.49, 0.0598, 0.3182]], "relaxed_in": "r²SCAN", "starting_structure": "a calculated one from the Materials Project"}, "values": {"has_imaginary_modes": false, "highest_frequency_cm-1": 3801, "optical_frequencies_at_gamma_cm-1": [54, 67, 93, 101, 104, 111, 124, 129, 130, 140, 150, 171, 174, 179, 191, 205, 210, 218, 230, 236, 241, 244, 250, 266, 274, 278, 287, 290, 290, 328, 328, 383, 405, 406, 440, 446, 456, 459, 489, 494, 516, 570, 574, 625, 627, 645, 692, 737, 750, 775, 791, 824, 834, 869, 891, 900, 945, 1000, 1011, 1052, 1158, 1673, 1681, 2865, 2904, 3076, 3090, 3639, 3643, 3742, 3744, 3754, 3754, 3794, 3798], "highest_longitudinal_frequency_at_gamma_cm-1": 3801, "frequencies_at_zone_boundary_cm-1": {"q = (0, 0, 1/2)": [35, 37, 49, 54, 87, 96, 107, 112, 117, 120, 125, 129, 133, 143, 160, 163, 181, 191, 208, 211, 218, 231, 239, 247, 249, 251, 262, 277, 278, 289, 299, 311, 324, 333, 402, 404, 420, 442, 450, 456, 471, 491, 494, 517, 569, 579, 628, 629, 660, 688, 747, 758, 773, 784, 819, 850, 873, 894, 902, 946, 989, 1022, 1054, 1160, 1673, 1682, 2863, 2973, 3079, 3097, 3639, 3643, 3742, 3745, 3754, 3759, 3794, 3798], "q = (1/2, 0, 1/2)": [36, 60, 62, 70, 87, 96, 100, 102, 105, 118, 126, 128, 135, 152, 157, 170, 201, 203, 205, 208, 224, 225, 233, 241, 250, 253, 257, 270, 280, 290, 295, 297, 331, 332, 377, 408, 416, 439, 446, 464, 482, 487, 491, 521, 563, 582, 619, 635, 646, 695, 742, 756, 757, 811, 825, 837, 878, 896, 905, 949, 1002, 1004, 1076, 1150, 1674, 1681, 2884, 2890, 3078, 3097, 3642, 3647, 3742, 3745, 3755, 3756, 3795, 3800], "q = (1/2, 0, 0)": [43, 55, 59, 83, 90, 94, 96, 100, 112, 117, 126, 136, 142, 148, 161, 161, 196, 203, 206, 209, 220, 233, 238, 242, 245, 248, 258, 269, 276, 278, 298, 310, 320, 324, 383, 398, 415, 438, 448, 467, 481, 490, 492, 526, 561, 582, 621, 632, 656, 690, 745, 753, 757, 800, 822, 843, 878, 900, 905, 948, 993, 1022, 1076, 1148, 1672, 1682, 2879, 2898, 3072, 3110, 3640, 3649, 3743, 3745, 3754, 3754, 3795, 3800], "q = (0, 1/2, 0)": [44, 54, 65, 72, 89, 90, 96, 102, 110, 116, 122, 124, 136, 156, 166, 174, 185, 196, 207, 208, 223, 225, 231, 236, 250, 261, 262, 268, 277, 279, 298, 307, 327, 344, 370, 405, 427, 449, 456, 461, 467, 487, 503, 507, 570, 598, 621, 638, 640, 694, 752, 761, 761, 794, 829, 834, 870, 891, 898, 948, 1003, 1007, 1055, 1161, 1676, 1682, 2865, 2900, 3078, 3112, 3639, 3644, 3744, 3744, 3754, 3754, 3795, 3799], "q = (1/2, 1/2, 1/2)": [47, 54, 66, 74, 90, 92, 101, 101, 109, 114, 120, 137, 140, 157, 164, 172, 199, 202, 211, 214, 222, 224, 239, 245, 249, 252, 257, 266, 268, 283, 288, 302, 326, 331, 376, 396, 405, 443, 460, 462, 476, 489, 501, 513, 569, 593, 622, 638, 643, 695, 738, 750, 770, 801, 828, 833, 879, 893, 901, 949, 1005, 1005, 1079, 1151, 1673, 1682, 2879, 2887, 3078, 3094, 3641, 3647, 3743, 3745, 3755, 3755, 3795, 3798], "q = (1/2, 1/2, 0)": [52, 67, 73, 77, 79, 91, 91, 98, 117, 121, 139, 146, 147, 150, 156, 157, 198, 207, 211, 218, 222, 226, 234, 241, 244, 252, 260, 262, 270, 274, 289, 312, 327, 328, 373, 397, 404, 444, 459, 469, 471, 486, 503, 507, 576, 586, 629, 634, 651, 694, 749, 754, 761, 791, 826, 835, 878, 895, 900, 950, 991, 1020, 1079, 1151, 1673, 1682, 2879, 2895, 3075, 3098, 3641, 3647, 3743, 3746, 3754, 3755, 3795, 3798], "q = (0, 1/2, 1/2)": [55, 66, 70, 80, 86, 94, 99, 105, 111, 116, 122, 129, 132, 154, 158, 159, 190, 194, 206, 216, 219, 226, 229, 237, 247, 258, 262, 272, 277, 286, 288, 301, 327, 349, 368, 408, 417, 448, 460, 460, 468, 490, 505, 507, 584, 590, 624, 634, 656, 686, 742, 754, 763, 795, 828, 838, 873, 894, 898, 953, 989, 1024, 1056, 1160, 1672, 1683, 2863, 2928, 3079, 3108, 3639, 3643, 3743, 3744, 3754, 3755, 3795, 3798]}, "dispersion_cm-1": {"(ζ, 0, 0)": {"ζ = 0": [0, 0, 0, 54, 67, 93, 103, 111, 111, 124, 130, 130, 140, 150, 171, 175, 182, 191, 209, 210, 219, 230, 236, 242, 250, 252, 267, 274, 278, 290, 290, 300, 327, 331, 384, 406, 408, 440, 446, 459, 483, 489, 504, 516, 570, 575, 625, 627, 645, 703, 737, 753, 775, 801, 824, 852, 869, 891, 912, 945, 1000, 1011, 1057, 1158, 1673, 1681, 2865, 2916, 3076, 3115, 3639, 3649, 3744, 3744, 3754, 3754, 3794, 3800], "ζ = 1/4*": [29, 33, 55, 68, 78, 93, 99, 102, 113, 122, 126, 133, 138, 148, 160, 173, 193, 197, 206, 213, 218, 231, 236, 239, 247, 253, 263, 272, 275, 283, 296, 305, 324, 328, 383, 401, 412, 439, 447, 464, 482, 490, 496, 522, 564, 580, 620, 635, 648, 698, 739, 753, 764, 804, 823, 846, 873, 898, 907, 946, 996, 1017, 1066, 1154, 1673, 1682, 2870, 2909, 3074, 3113, 3640, 3649, 3743, 3745, 3754, 3754, 3795, 3800], "ζ = 1/2": [43, 55, 59, 83, 90, 94, 96, 100, 112, 117, 126, 136, 142, 148, 161, 161, 196, 203, 206, 209, 220, 233, 238, 242, 245, 248, 258, 269, 276, 278, 298, 310, 320, 324, 383, 398, 415, 438, 448, 467, 481, 490, 492, 526, 561, 582, 621, 632, 656, 690, 745, 753, 757, 800, 822, 843, 878, 900, 905, 948, 993, 1022, 1076, 1148, 1672, 1682, 2879, 2898, 3072, 3110, 3640, 3649, 3743, 3745, 3754, 3754, 3795, 3800]}, "(0, ζ, 0)": {"ζ = 0": [0, 0, 0, 54, 67, 93, 102, 104, 111, 124, 129, 130, 140, 150, 171, 176, 189, 191, 205, 209, 223, 230, 236, 244, 249, 250, 270, 274, 278, 287, 290, 308, 327, 341, 384, 406, 430, 446, 453, 459, 465, 489, 495, 516, 570, 585, 625, 636, 645, 693, 737, 757, 775, 793, 824, 839, 870, 891, 900, 945, 1000, 1014, 1054, 1158, 1675, 1681, 2865, 2905, 3076, 3113, 3639, 3644, 3744, 3744, 3754, 3754, 3794, 3799], "ζ = 1/4*": [26, 32, 53, 73, 75, 84, 99, 102, 109, 122, 126, 129, 136, 154, 168, 177, 185, 194, 206, 209, 221, 228, 233, 243, 247, 257, 267, 269, 276, 284, 295, 308, 327, 342, 377, 405, 430, 444, 458, 462, 464, 487, 498, 512, 570, 592, 623, 636, 644, 694, 743, 758, 770, 793, 826, 838, 870, 891, 900, 946, 1001, 1011, 1055, 1160, 1675, 1682, 2865, 2902, 3077, 3112, 3639, 3644, 3744, 3744, 3754, 3754, 3795, 3799], "ζ = 1/2": [44, 54, 65, 72, 89, 90, 96, 102, 110, 116, 122, 124, 136, 156, 166, 174, 185, 196, 207, 208, 223, 225, 231, 236, 250, 261, 262, 268, 277, 279, 298, 307, 327, 344, 370, 405, 427, 449, 456, 461, 467, 487, 503, 507, 570, 598, 621, 638, 640, 694, 752, 761, 761, 794, 829, 834, 870, 891, 898, 948, 1003, 1007, 1055, 1161, 1676, 1682, 2865, 2900, 3078, 3112, 3639, 3644, 3744, 3744, 3754, 3754, 3795, 3799]}, "(0, 0, ζ)": {"ζ = 0": [0, 0, 0, 54, 67, 93, 103, 111, 111, 124, 130, 130, 140, 150, 171, 179, 180, 191, 205, 209, 221, 230, 236, 242, 246, 250, 274, 276, 278, 288, 290, 312, 327, 334, 404, 406, 419, 444, 446, 459, 469, 489, 495, 516, 570, 580, 625, 629, 645, 701, 737, 764, 775, 794, 824, 854, 869, 891, 901, 945, 1000, 1012, 1053, 1158, 1673, 1681, 2865, 2976, 3076, 3097, 3639, 3643, 3743, 3744, 3754, 3759, 3794, 3799], "ζ = 1/4*": [21, 25, 51, 54, 65, 95, 104, 105, 120, 124, 127, 130, 138, 148, 164, 170, 182, 191, 207, 209, 222, 231, 235, 245, 248, 252, 265, 276, 282, 289, 295, 312, 326, 334, 402, 406, 420, 443, 448, 458, 470, 490, 494, 516, 569, 579, 625, 632, 650, 697, 740, 761, 774, 790, 822, 852, 871, 893, 901, 945, 994, 1018, 1053, 1159, 1673, 1682, 2864, 2975, 3077, 3097, 3639, 3643, 3742, 3745, 3754, 3759, 3794, 3799], "ζ = 1/2": [35, 37, 49, 54, 87, 96, 107, 112, 117, 120, 125, 129, 133, 143, 160, 163, 181, 191, 208, 211, 218, 231, 239, 247, 249, 251, 262, 277, 278, 289, 299, 311, 324, 333, 402, 404, 420, 442, 450, 456, 471, 491, 494, 517, 569, 579, 628, 629, 660, 688, 747, 758, 773, 784, 819, 850, 873, 894, 902, 946, 989, 1022, 1054, 1160, 1673, 1682, 2863, 2973, 3079, 3097, 3639, 3643, 3742, 3745, 3754, 3759, 3794, 3798]}}, "density_of_states": {"bin_width_cm-1": 200, "percent_of_modes": [22, 23, 14, 10, 9, 4, 0, 0, 3, 0, 0, 0, 0, 0, 3, 3, 0, 0, 10, 0]}, "mean_frequency_cm-1": 928, "mean_frequency_by_element_cm-1": {"Sr": 131, "Zn": 175, "O": 374, "H": 1647}, "debye_temperature_of_the_mean_frequency_K": 1780, "widest_gap_cm-1": 1180, "branch_groups": [{"branches": 34, "range_cm-1": [0, 350], "kinetic_energy_percent": {"O": 63, "Sr": 17, "Zn": 15}}, {"branches": 10, "range_cm-1": [368, 526], "kinetic_energy_percent": {"O": 67, "H": 22}}, {"branches": 2, "range_cm-1": [561, 598], "kinetic_energy_percent": {"H": 86, "O": 13}}, {"branches": 3, "range_cm-1": [618, 660], "kinetic_energy_percent": {"H": 94}}, {"branches": 1, "range_cm-1": [686, 706], "kinetic_energy_percent": {"H": 94}}, {"branches": 3, "range_cm-1": [736, 775], "kinetic_energy_percent": {"H": 93}}, {"branches": 3, "range_cm-1": [784, 861], "kinetic_energy_percent": {"H": 94}}, {"branches": 1, "range_cm-1": [869, 879], "kinetic_energy_percent": {"H": 95}}, {"branches": 2, "range_cm-1": [890, 912], "kinetic_energy_percent": {"H": 95}}, {"branches": 1, "range_cm-1": [945, 953], "kinetic_energy_percent": {"H": 95}}, {"branches": 2, "range_cm-1": [989, 1024], "kinetic_energy_percent": {"H": 96}}, {"branches": 1, "range_cm-1": [1052, 1079], "kinetic_energy_percent": {"H": 96}}, {"branches": 1, "range_cm-1": [1148, 1161], "kinetic_energy_percent": {"H": 98}}, {"branches": 2, "range_cm-1": [1672, 1683], "kinetic_energy_percent": {"H": 95}}, {"branches": 2, "range_cm-1": [2863, 2976], "kinetic_energy_percent": {"H": 93}}, {"branches": 1, "range_cm-1": [3072, 3079], "kinetic_energy_percent": {"H": 94}}, {"branches": 1, "range_cm-1": [3090, 3133], "kinetic_energy_percent": {"H": 94}}, {"branches": 2, "range_cm-1": [3639, 3651], "kinetic_energy_percent": {"H": 94}}, {"branches": 2, "range_cm-1": [3742, 3746], "kinetic_energy_percent": {"H": 94}}, {"branches": 2, "range_cm-1": [3754, 3760], "kinetic_energy_percent": {"H": 94}}, {"branches": 2, "range_cm-1": [3794, 3801], "kinetic_energy_percent": {"H": 94}}], "zero_point_energy_meV_per_atom": 172.5, "vibrational_free_energy_meV_per_atom": {"50 K": 172, "100 K": 171, "200 K": 163, "298 K": 149, "600 K": 79, "1000 K": -57}, "vibrational_entropy_J_per_K_mol_atoms": {"50 K": 1.5, "100 K": 4.7, "200 K": 10.8, "298 K": 16.0, "600 K": 27.6, "1000 K": 37.6}, "isochoric_heat_capacity_J_per_K_mol_atoms": {"50 K": 2.8, "100 K": 6.5, "200 K": 11.4, "298 K": 14.4, "600 K": 18.5, "1000 K": 20.7}, "isochoric_specific_heat_at_298_K_J_per_g_K": 0.782, "mean_on_site_force_constant_N_per_m": {"Sr": 123, "Zn": 199, "O": 388, "H": 260}, "rms_displacement_along_one_axis_at_298_K_Å": {"Sr": 0.118, "Zn": 0.123, "O": 0.134, "H": 0.19}, "rms_displacement_along_one_axis_at_0_K_Å": {"Sr": 0.045, "Zn": 0.049, "O": 0.07, "H": 0.142}, "rms_displacement_by_axis_at_298_K_Å": {"Sr": {"a": 0.115, "b": 0.124, "c": 0.106}, "Zn": {"a": 0.115, "b": 0.126, "c": 0.124}, "O": {"a": 0.13, "b": 0.137, "c": 0.131}, "H": {"a": 0.185, "b": 0.19, "c": 0.196}}}, "ground_state": {"method": "r²SCAN", "program": "dft", "energy_above_hull_meV_per_atom": 0, "magnetic_order": "none"}, "notes_on_the_results": {"notes": ["The zone's boundary is listed only where a wave doubles the cell. The softest mode there has 39% of its kinetic energy on Sr, 30% on Zn and 29% on O, and moves the atoms mostly along b. H moves furthest."]}, "run_times": {"this_property": ["r²SCAN single point, 352 runs: from 6 s (26 atoms, 4×4×4 k-mesh) to 21 s (52 atoms, 32 k-points) on 16 vCPUs, summing to 82 min.", "r²SCAN DFPT permittivity and Born charges with their ground state (26 atoms, 48 k-points, further k-points of its own for the field's response): 23 s on 16 vCPUs (AMD EPYC).", "phonopy, phonon spectrum and thermal properties from given force constants (26 atoms): 16 s on 4 vCPUs (AMD EPYC).", "phonopy, phonon density of states from given force constants (26 atoms): 7 s on 4 vCPUs (AMD EPYC).", "phonopy, phonon dispersion from given force constants (26 atoms): 2 s on 4 vCPUs (AMD EPYC).", "Together these used 22 vCPU-hours."]}}